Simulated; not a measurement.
{"formula": "Ca5Cd3Br16", "space_group": "Cm", "property": "electric field gradients and quadrupole couplings", "method": {"name": "r²SCAN+rVV10", "program": "dft", "known_error": "In our tests on 74 crystals, 83 quadrupole couplings of various elements lay typically 10% from the measured ones, and within 25% four times in five, though small ones can be far off."}, "notes": ["The gradients are for atoms at rest. Vzz is the tensor's principal value of largest size. A coupling is the size of eQVzz/h, for the isotope's tabulated quadrupole moment Q (Stone, IAEA, INDC(NDS)-0833, 2021). A site's number counts its element's sites in the structure's order.", "The remaining notes are on the crystal's structure and ground state.", "The gap of a halide in r²SCAN+rVV10 is typically 25 to 35% too narrow, by our tests."], "caution": "Some of these results are doubtful; see the notes after them.", "values": {"sites": {"Ca1": {"Vzz_1e21_V_per_m2": -0.58, "asymmetry": 0.69, "isotope": "43Ca", "quadrupole_coupling_size_MHz": 0.576, "highest_NQR_line_MHz": 0.117}, "Ca2": {"Vzz_1e21_V_per_m2": 0.21, "asymmetry": 0.24, "isotope": "43Ca", "quadrupole_coupling_size_MHz": 0.203, "highest_NQR_line_MHz": 0.043}, "Ca3": {"Vzz_1e21_V_per_m2": -0.167, "asymmetry": 0.03, "isotope": "43Ca", "quadrupole_coupling_size_MHz": 0.165, "highest_NQR_line_MHz": 0.035}, "Ca4": {"Vzz_1e21_V_per_m2": 0.52, "asymmetry": 0.51, "isotope": "43Ca", "quadrupole_coupling_size_MHz": 0.508, "highest_NQR_line_MHz": 0.106}, "Cd1": {"Vzz_1e21_V_per_m2": -0.45, "asymmetry": 0.06}, "Cd2": {"Vzz_1e21_V_per_m2": 1.38, "asymmetry": 0.15}, "Br1": {"Vzz_1e21_V_per_m2": -9.86, "asymmetry": 0.66, "Vzz_axis": "towards a neighbouring Ca", "isotope": "79Br", "quadrupole_coupling_size_MHz": 73.6, "highest_NQR_line_MHz": 39.4}, "Br2": {"Vzz_1e21_V_per_m2": -9.53, "asymmetry": 0.6, "Vzz_axis": "towards a neighbouring Ca", "isotope": "79Br", "quadrupole_coupling_size_MHz": 71.1, "highest_NQR_line_MHz": 37.6}, "Br3": {"Vzz_1e21_V_per_m2": 1.22, "asymmetry": 0.44, "Vzz_axis": "at 62° to its shortest bond (to Ca)", "isotope": "79Br", "quadrupole_coupling_size_MHz": 9.11, "highest_NQR_line_MHz": 4.7}, "Br4": {"Vzz_1e21_V_per_m2": 9.93, "asymmetry": 0.02, "Vzz_axis": "towards a neighbouring Cd", "isotope": "79Br", "quadrupole_coupling_size_MHz": 74.1, "highest_NQR_line_MHz": 37.1}, "Br5": {"Vzz_1e21_V_per_m2": -19.1, "asymmetry": 0.09, "Vzz_axis": "at 84° to its shortest bond (to Cd)", "isotope": "79Br", "quadrupole_coupling_size_MHz": 143, "highest_NQR_line_MHz": 71.5}, "Br6": {"Vzz_1e21_V_per_m2": -10.1, "asymmetry": 0.84, "Vzz_axis": "at 84° to its shortest bond (to Cd)", "isotope": "79Br", "quadrupole_coupling_size_MHz": 75.5, "highest_NQR_line_MHz": 42.0}, "Br7": {"Vzz_1e21_V_per_m2": 10.1, "asymmetry": 0.02, "Vzz_axis": "towards a neighbouring Cd", "isotope": "79Br", "quadrupole_coupling_size_MHz": 75.6, "highest_NQR_line_MHz": 37.8}, "Br8": {"Vzz_1e21_V_per_m2": -8.85, "asymmetry": 0.82, "Vzz_axis": "at 75° to its shortest bond (to Ca)", "isotope": "79Br", "quadrupole_coupling_size_MHz": 66.0, "highest_NQR_line_MHz": 36.5}, "Br9": {"Vzz_1e21_V_per_m2": 9.85, "asymmetry": 0.2, "Vzz_axis": "towards a neighbouring Cd", "isotope": "79Br", "quadrupole_coupling_size_MHz": 73.5, "highest_NQR_line_MHz": 37.0}, "Br10": {"Vzz_1e21_V_per_m2": 10.1, "asymmetry": 0.15, "Vzz_axis": "towards a neighbouring Cd", "isotope": "79Br", "quadrupole_coupling_size_MHz": 75.3, "highest_NQR_line_MHz": 37.8}, "Br11": {"Vzz_1e21_V_per_m2": -14.1, "asymmetry": 0.97, "isotope": "79Br", "quadrupole_coupling_size_MHz": 105, "highest_NQR_line_MHz": 60.2}, "Br12": {"Vzz_1e21_V_per_m2": 13.8, "asymmetry": 0.99, "isotope": "79Br", "quadrupole_coupling_size_MHz": 103, "highest_NQR_line_MHz": 59.2}}}, "structure": {"cell": {"a": 14.147, "b": 8.183, "c": 13.015, "beta": 90.71}, "sites": [["Ca", "2a", 0, 0, 0], ["Ca", "2a", 0.1693, 0, 0.7381], ["Ca", "2a", 0.5017, 0, 0.2338], ["Ca", "4b", 0.4167, 0.2488, 0.4995], ["Cd", "2a", 0.6634, 0, 0.4977], ["Cd", "4b", 0.248, 0.2474, 0.9987], ["Br", "2a", 0.1726, 0, 0.1216], ["Br", "2a", 0.3294, 0, 0.8795], ["Br", "2a", 0.3393, 0, 0.3691], ["Br", "2a", 0.5055, 0, 0.6242], ["Br", "2a", 0.673, 0, 0.1177], ["Br", "2a", 0.8256, 0, 0.8819], ["Br", "2a", 0.8262, 0, 0.3793], ["Br", "2a", 0.9939, 0, 0.628], ["Br", "4b", 0.0836, 0.259, 0.3729], ["Br", "4b", 0.0883, 0.2443, 0.8736], ["Br", "4b", 0.2492, 0.2617, 0.6219], ["Br", "4b", 0.4094, 0.2579, 0.1237]], "relaxed_in": "r²SCAN+rVV10", "starting_structure": "a calculated one from the Alexandria database"}, "ground_state": {"method": "r²SCAN+rVV10", "program": "dft", "energy_above_hull_meV_per_atom": 17, "magnetic_order": "none"}, "notes_on_the_results": {"notes": ["By Löwdin's projections, Br11's p orbital along the axis of Vzz holds 1.92 electrons, and the two across it 1.82 each on average; Br12's p orbital along the axis of Vzz holds 1.80 electrons, and the two across it 1.88 each on average; Br5's p orbital along the axis of Vzz holds 1.95 electrons, and the two across it 1.83 each on average. These counts move charge from anions to cations, so they compare only between sites with like neighbours, and to about 0.03 electron. In our tests an imbalance of under 0.2 electron followed the gradient poorly.", "Where the asymmetry is near 1, Vzz's sign and axis say little."]}, "run_times": {"this_property": ["r²SCAN+rVV10 single point with electric field gradients (24 atoms, 64 k-points): 16 s on 16 vCPUs (AMD EPYC).", "r²SCAN+rVV10 single point (24 atoms, 64 k-points): 54 s on 16 vCPUs (Intel Xeon).", "Together these used 19 vCPU-minutes."]}}